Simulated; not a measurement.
{"title": "A matched pair for the selective deposition of Ru: Ru(PhEt)(Et-chd), with no inhibitor, on O-covered Ru and on SiO₂", "precursor": "Ru(PhEt)(Et-chd) [(1-ethyl-1,4-cyclohexadiene)(ethylbenzene)ruthenium]", "co-reactant": "H₂ [hydrogen]", "series": ["Selective deposition: Ru(PhEt)(Et-chd) [(1-ethyl-1,4-cyclohexadiene)(ethylbenzene)ruthenium], with no inhibitor, on two surfaces. The first is each member in turn, and the second is amorphous SiO₂ with 4.1 OH per nm²", "Selective deposition: each precursor, with no inhibitor, on two surfaces. The first is Ru(0001), with a quarter layer of O in hcp hollows (2×2), and the second is amorphous SiO₂ with 4.1 OH per nm²"], "method": "Plane-wave PAW DFT, on periodic slabs. Learned potentials quenched any glass and proposed the poses and paths, and r²SCAN+rVV10 refined the lowest, so it gives the structures, bond lengths and charges. The other functionals' energies are single points on those structures, with hybrids only where the slab has a gap. A lower pose or path may exist, and only a few sorts of first reaction were searched.", "known_errors": "Such calculations failed our test of whether they predict a measured selectivity. A kinetic rule, which we fixed beforehand, turned their energies into a call of growth on one surface, on the other, or with no selectivity. It was right for 22 of 50 published cases (44%), where always saying “no selectivity” is right for 25. Of the 25 selective cases it got 6 and had 3 backwards, and it called 9 of the other 25 selective. Where all the functionals agreed it was right for 19 of 38. On 24 further cases it got 11, as does that same guess. This tests the slabs, the energies and that rule together, and says nothing of any one energy's accuracy. The simpler comparisons of rates that are given here weren't tested themselves, and neither they nor the methods' agreement should be read as a forecast of whether or where a film grows. Each surface is one small, ideal patch, which is taken to stay as it is. A rate is that of the most reactive site that was found, however scarce, so a face with few such sites can seem as reactive as one with many. Steps, grain boundaries, dirt, later reactions, the precursor's decomposition in the gas and the growth of nuclei are left out, so a ratio of first steps' rates isn't a film's selectivity. This method's transition states missed our check against measurements: r²SCAN+rVV10 put 18 of 19, mostly of small molecules on silicon and metals, lower against the gas than experiments do, and was off by 0.38 eV on average (76% of their mean size, or 3.7 decades in a rate at 250 °C), and rev-vdW-DF2 by 0.30 eV (59%). A second check judged r²SCAN+rVV10's mean errors by pass marks that we fixed beforehand. Its measurements are mostly of small molecules, and its desorptions mostly of weakly bound ones, near 200 K. The 55 free-energy barriers to desorption from metals were 22% off, mostly too high, which passes, but is no better than guessing one value for all (rev-vdW-DF2 was 30% off, mostly too low, and misses). Without Au and Ag r²SCAN+rVV10's error is 32%, which would miss. The 31 on bare oxides and graphite were 18% off, which passes (rev-vdW-DF2 was 29% off, and misses). The 20 prefactors of desorption were 1.5 decades off, mostly too high, which only just passes, but is no better than guessing one value for all. The 16 free-energy barriers to a first reaction on metals were 26% off, mostly too low, which misses (rev-vdW-DF2 was 26% off, mostly too low, and misses). The 14 free-energy barriers to a layer's decomposition on metals were 51% off, mostly too high, which misses, and is no better than guessing one value for all (rev-vdW-DF2 was 50% off, and misses). The worst was four times too high, in a perfect layer that left its fragments no free site, and 3 more layers gave no value. The 10 chances that a precursor reacts at a collision were 4.2 decades off, too high in 8, which misses, and is no better than guessing one value for all (rev-vdW-DF2 was 4.0 decades off, too high in 8, and misses). About half of those references are our estimates from the dose that saturates a face, whereas the calculation is for its best site. The 12 chances that H₂ or CH₄ reacts at a collision with a metal were 1.6 decades off, too high in 12, which passes (rev-vdW-DF2 was 1.0 decades off, too high in 10, and passes). The 43 full layers' densities were 27% off, which misses. On metals the outcome was right for 42 of 43 molecules that react on heating, and 18 of 27 that leave whole, which misses. Another 5 of its slowest cases hadn't ended. No rate was checked for a precursor of Mo, Ru or Hf, on a native oxide, or for any precursor on a layer. The SiO₂ slab isn't in its lowest form. The values here count from the slab as it was prepared, unless they say otherwise.", "definitions": "Energies are electronic ones, in eV, with no zero-point term. A binding energy, a top and a reaction energy count from the surface and the molecule apart, and are negative where they lie lower. A reaction's top is its highest saddle, or what stands in for one, and its products may lie higher still. Its barrier is that top above the whole molecule's bound state, as it's given. No barrier was searched between that state and the gas or a path's start, so the desorption barrier is taken as the binding's size. A reaction's values are those of the site where its path was followed, and its product may lie lower at another. A table of the fastest reaction's rates takes each method's own fastest at each temperature. A star marks what is bound to the surface, and ·H a molecule or ligand that has taken up a hydrogen.", "rates": {"about": "Rates are by transition-state theory, from each named method's energies on r²SCAN+rVV10's structures, with a value for each temperature. The spread is the range of the methods' logarithms. rev-vdW-DF2 and optB88-vdW are close kin, so their agreement shows little. Gases are ideal, with their translation, rigid rotation, symmetry number and spin. Calculated vibrations are r²SCAN+rVV10's harmonic ones, of the whole molecule and of the surface's light atoms that it engages. A small imaginary one counts as real, and any under 50 cm⁻¹ is raised to that. Estimated vibrations come from a rule of ours, which turns a gas's rigid motions into soft vibrations and is fitted to calculated ones, so their prefactors are only typical ones. On 919 calculated states, most of them outside that fit, it misses the free energy's thermal part by 12% on average (about 13-fold in a rate at 280 °C), and by far more with bulky ligands, so it's shifted to match a like calculated state where there is one. Where H₂ meets a precursor's fragment, the estimate for a top or an added product is instead the median of the like calculated ones, which misses those by 7% on average. Every site is taken to cover 0.2 nm², to match the calculated one, to ignore its neighbours and to trap each molecule that strikes it while it's empty. Desorption follows from that by detailed balance. “At once” marks a constant over kT/h, about 10¹³ s⁻¹, where this theory fails and no spread is given. A reaction's rate is how fast an unreacted site is converted for good, if that were its only reaction. A product can fall back until its by-product leaves, or until a further step uses it up, which is assumed to take a second. Only the time that a site spends unreacted is counted, so a rate can exceed that step's. An H atom that splits off an arriving molecule on a metal is assumed not to return. The rate includes the wait for a molecule, so it can't exceed the collisions, and methods that all reach that limit may still differ on the barrier. Tunnelling, other conformers and a weakly bound molecule's free gliding are left out, so the spread isn't the whole error. These are single steps on an ideal face, and not rates of growth.", "celsius": [150, 250, 350], "pressures_Pa": {"precursor": 10, "co-reactant": 100}}, "surfaces": {"O-covered Ru": {"is": "Ru(0001), with a quarter layer of O in hcp hollows (2×2)", "work_function_eV": {"r²SCAN+rVV10": 5.29}}, "SiO₂": {"is": "amorphous SiO₂ with 4.1 OH per nm²", "note": "This is one patch of 1.5 nm² of one glass, whose sites differ from each other and from other patches'. It has strained small rings, and hollows about 5 Å deep.", "its_form_here": "These are the values of another form of the surface, 0.02 eV below the prepared one in r²SCAN+rVV10, to which it relaxed once a molecule was taken off.", "slab's_band_edges_from_the_vacuum_eV": {"r²SCAN+rVV10": {"highest_filled": -7.92, "lowest_empty": -1.73}, "HSE06-D3(BJ)": {"highest_filled": -8.86, "lowest_empty": -1.54}}}}, "co_reactant_on_the_clean_surface": {"O-covered Ru": {"cell": "1.01 nm², 68 atoms before the gas, 3×3 k-points and 540 eV", "whole_molecule": {"shortest_distances_Å": {"its H to the face's Ru": 1.75}, "its_most_stretched_bond": "H–H, by 18%", "bader_charge_of_the_bound_molecule_e": -0.02, "binding_energy_eV": {"r²SCAN+rVV10": -0.7, "rev-vdW-DF2": -0.54, "optB88-vdW": -0.46, "spread": "0.24 eV (34%)"}, "vibrations": "calculated", "desorption": {"log10_prefactor_per_second_at_250_C": 14.8, "log10_rate_constant_per_second": {"r²SCAN+rVV10": [7.3, 8.7, 9.7], "rev-vdW-DF2": [9.2, 10.3, 11.0], "optB88-vdW": [10.1, 11.0, 11.6], "spread": [2.8, 2.3, 1.9]}}}, "fastest_reaction_by_r²SCAN+rVV10_at_250_C": {"equation": "H₂ → H* + H*, on the face's metal atoms", "doubts": ["Some of these results are doubtful; see the notes after them."], "sort": "scission of its H–H bond on the face's metal atoms", "lengths_at_its_top_Å": {"H–H, parting": 1.23}, "bader_charge_of_the_gas's_atoms_at_its_end_e": -0.46, "barrier_eV": {"r²SCAN+rVV10": 0.09, "rev-vdW-DF2": 0.1, "optB88-vdW": 0.14, "spread": "0.05 eV"}, "top_eV": {"r²SCAN+rVV10": -0.61, "rev-vdW-DF2": -0.44, "optB88-vdW": -0.32, "spread": "0.29 eV (48%)"}, "reaction_energy_eV": {"r²SCAN+rVV10": -0.86, "rev-vdW-DF2": -0.68, "optB88-vdW": -0.55, "spread": "0.31 eV (36%)"}, "vibrations": "calculated", "log10_prefactor_per_second_at_250_C": 12.9, "notes_on_the_results": {"doubts": ["By r²SCAN+rVV10 at 250 °C its H could return within a second, so its rate holds only if that H is carried off.", "Its reaction energy is that of a lower form of the product, to which no way was calculated."]}}, "log10_rate_of_the_fastest_reaction_per_site_per_second": {"r²SCAN+rVV10": [6.3, 6.2, 6.2], "rev-vdW-DF2": [6.3, 6.2, 6.2], "optB88-vdW": [6.2, 6.2, 6.1], "spread": [0.1, 0.0, 0.1]}, "other_reactions": [{"equation": "H₂ → H* + H*, with one H going to the face's O", "doubts": ["Some of these results are doubtful; see the notes after them."], "r²SCAN+rVV10": {"top_eV": 0.56, "reaction_energy_eV": -0.44}, "notes_on_the_results": {"doubts": ["At 250 °C its product mostly falls back.", "Its reaction energy is that of a lower form of the product, to which no way was calculated."]}}]}}, "co_reactant_on_what_the_precursor_leaves_at_250_C": {"SiO₂": {"the_fragment": "It's the product of O–H* + Ru(PhEt)(Et-chd) → O–Ru(PhEt)(Et-chd·H)*. The fragment is taken as given. By r²SCAN+rVV10 at 250 °C and 10 Pa it forms at 10^3.9 s⁻¹ for each site, and falls back at 10^7.6 s⁻¹. That first reaction has doubts of its own. ·H₂ marks a ligand that has taken up two hydrogens. An atom that is called the face's may be the fragment's.", "cell": "1.45 nm², 140 atoms before the gas, 1×1 k-points and 540 eV", "whole_molecule": {"shortest_distances_Å": {"its H to the face's O": 2.64}, "bader_charge_of_the_bound_molecule_e": 0.0, "binding_energy_eV": {"r²SCAN+rVV10": -0.07, "rev-vdW-DF2": -0.08, "optB88-vdW": -0.11, "HSE06-D3(BJ)": -0.09, "ωB97M-V": -0.09, "spread": "0.04 eV"}, "vibrations": "calculated", "desorption": {"log10_rate_constant_per_second": {"r²SCAN+rVV10": ["at once", "at once", "at once"], "rev-vdW-DF2": ["at once", "at once", "at once"], "optB88-vdW": [12.9, 12.9, 13.0], "HSE06-D3(BJ)": ["at once", "at once", 13.1], "ωB97M-V": ["at once", "at once", 13.1]}}}, "fastest_reaction_by_r²SCAN+rVV10_at_250_C": {"equation": "Ru(PhEt)(Et-chd·H)* + H₂ → RuH(PhEt)(Et-chd·H)* + H*, with that H on an atom that held the fragment, and then RuC₁₆H₂₄ leaves to the gas", "doubts": ["Some of these results are doubtful; see the notes after them."], "sort": "scission of its H–H bond across the fragment's bond to the face", "lengths_at_its_top_Å": {"H–H, parting": 0.75, "H–O, forming": 2.53, "Ru–H, forming": 3.1}, "barrier_eV": {"r²SCAN+rVV10": 0.83, "rev-vdW-DF2": 0.83, "optB88-vdW": 0.8, "HSE06-D3(BJ)": 0.71, "ωB97M-V": 0.74, "spread": "0.12 eV (14%)"}, "reaction_energy_with_the_by_product_in_the_gas_eV": {"r²SCAN+rVV10": 1.11, "rev-vdW-DF2": 1.04, "optB88-vdW": 1.51, "HSE06-D3(BJ)": 1.09, "ωB97M-V": 1.23, "spread": "0.47 eV (42%)"}, "desorption_barrier_of_the_by_product_eV": {"r²SCAN+rVV10": 1.49, "rev-vdW-DF2": 1.35, "optB88-vdW": 1.76, "HSE06-D3(BJ)": 1.61, "ωB97M-V": 1.59, "spread": "0.41 eV (28%)"}, "vibrations": "calculated and estimated", "log10_prefactor_per_second_at_250_C": 12.2, "notes_on_the_results": {"doubts": ["Its saddle is very loose, or another motion's.", "Its by-product was taken away and the rest relaxed. A short scan of any bond that held it met nothing harder than the reaction itself, but no saddle was searched for, so the rate is an upper limit.", "A path with a saddle 0.68 eV lower was passed over, for its poorer product or its other stages."]}}, "log10_rate_of_the_fastest_reaction_per_site_per_second": {"r²SCAN+rVV10": [-4.1, -2.4, -1.2], "rev-vdW-DF2": [-4.1, -2.4, -1.2], "optB88-vdW": [-3.3, -1.9], "HSE06-D3(BJ)": [-1.9, -0.7, 0.1], "ωB97M-V": [-3.2, -1.7, -0.4]}, "other_reactions": [{"equation": "Ru(PhEt)(Et-chd·H)* + H₂ → RuH(PhEt)* + Et-chd·H₂", "r²SCAN+rVV10": {"reaction_energy_with_the_by_product_in_the_gas_eV": 0.34}, "notes_on_the_results": {"doubts": ["A path with a saddle 0.34 eV lower was passed over, for its poorer product or its other stages."]}}, {"equation": "Ru(PhEt)(Et-chd·H)* + H₂ → Ru(Et-chd·H)(H₂)* + PhEt", "doubts": ["Some of these results are doubtful; see the notes after them."], "r²SCAN+rVV10": {"reaction_energy_with_the_by_product_in_the_gas_eV": 1.36}, "notes_on_the_results": {"doubts": ["Its top is a constrained structure, and no saddle."]}}]}}, "comparison": {"about": "These are calculated steps on ideal slabs, and no forecast of whether or where a film grows, even where the methods agree. A rule that we built on such steps called 22 of 50 published cases of selective deposition rightly (44%), where always saying “no selectivity” gets 25. What follows comes from the same states as the rates above. The precursor's uptake is how often an empty site gains it for at least a second. Where the bound molecule stays that long, every collision is assumed to count, less any that a calculated saddle before that state turns back. Otherwise it's the collisions times the chance of its likeliest reaction that leaves its central atom there. It has a range where a product can fall back or carry that atom off, or where the whole molecule, if it ignored its neighbours, would fill most sites but leaves within a second, as the further step that uses that state up takes a second or no time. Where r²SCAN+rVV10 has a by-product leave within that second, its calculated exit is the further step, and gives no range.", "log10_of_the_precursor's_uptake_on_O-covered Ru_over_that_on_SiO₂": {"r²SCAN+rVV10": ["0.0 to 4.4", "0.2 to 7.4", "0.9 to 8.5"], "rev-vdW-DF2": ["0.5 to 6.6", "1.4 to 9.2", "2.1 to 9.3"], "optB88-vdW": [0.9, "0.0 to 4.6", "0.0 to 5.8"], "spread": [5.7, 4.6, 3.5]}, "at_250_C": "By r²SCAN+rVV10, on O-covered Ru the precursor is taken up by reacting (Ru(PhEt)(Et-chd) → Ru(PhEt)* + Et-chd*), at about 10^4 s⁻¹. On O-covered Ru part of that reaction's way has no calculated top, so the rate may be too high. On SiO₂ the precursor is taken up by reacting (O–H* + Ru(PhEt)(Et-chd) → O–Ru(PhEt)(Et-chd·H)*), at very roughly 10^-3 s⁻¹, or at very roughly 10^4 s⁻¹ if that product, which can fall back, is used up at once. On SiO₂ the top is approximate, so the rate is rough. On SiO₂ part of that reaction's way has no calculated top, so the rate may be too high. On SiO₂ that reaction may have an easier way than the one that is given, so the rate may be too low. Its calculated uptake is left undecided between the two by r²SCAN+rVV10 and optB88-vdW, but at least tenfold faster on O-covered Ru by rev-vdW-DF2."}, "run_times": {"about": "Measured hours of all the calculations that this pair draws on, most of which other records share. A card is a GPU.", "programs": ["dft", "dft", "PET-MAD-S 1.6.0", "simple-dftd3 1.7"], "r²SCAN+rVV10": {"core_hours": 2717.53, "card_hours": 0.61}, "rev-vdW-DF2": {"core_hours": 107.41}, "optB88-vdW": {"core_hours": 75.21}, "HSE06-D3(BJ)": {"core_hours": 30.07, "card_hours": 0.14}, "ωB97M-V": {"core_hours": 180.86, "card_hours": 0.37}, "searches, and other runs": {"core_hours": 390.76, "card_hours": 0.27}}}